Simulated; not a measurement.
{"formula": "Zn5Ga2", "space_group": "Ibam", "property": "orbital make-up of the electronic states", "method": {"name": "r²SCAN, with Löwdin's projections of the states", "program": "our DFT code", "known_error": "In our tests on 61 crystals, our DFT code and VASP agreed within 0.05 eV on a centre and 1 point on a share nine times in ten, but another choice of orbitals often changes a share by 10 to 60% of itself, and typically moves a centre by 0.1 eV, or by 0.3 for an early metal's d and 0.7 for a metal's p."}, "notes": ["Our DFT code projects the states on free atoms' orbitals, made orthogonal by Löwdin's method, and our own script averages over energy, so counts and shares are approximate.", "A shell's centre is the mean energy of the middle 80% of its filled states, over all its element's atoms, and its marks are the means around their 10% and 90% points. Its count includes its share of the bonds, so a formally empty shell has one too.", "In our tests against measurement (in arXiv:1505.05245 and arXiv:2007.11150), r²SCAN put the d states of Zn and Cd 1.6 to 3.2 eV too high.", "Energies are from the Fermi level, and states are counted down to −17 eV. A shell may have gaps between its marks, so its centre is a mean and needn't be a level. Weight in a distant band can pull a mark far out, and the centre too.", "Densities of states are of both spins, and are converged to about 5%, except beside narrow peaks and in dips. Those at the Fermi level are averaged over about 0.1 eV, so beside a steep edge they take in its tail."], "caution": "Some of these results are doubtful; see the notes after them.", "values": {"filled_shells": {"Zn 3d": {"electrons_per_atom": 10.0, "centre_eV": -7.78, "lower_mark_eV": -8.4, "upper_mark_eV": -7.2}, "Ga 4s": {"electrons_per_atom": 1.5, "centre_eV": -5.81, "lower_mark_eV": -10.1, "upper_mark_eV": -1.4}, "Ga 4p": {"electrons_per_atom": 2.7, "centre_eV": -4.05, "lower_mark_eV": -8.8, "upper_mark_eV": -0.7}}, "states_at_the_fermi_level_per_eV_per_atom": 0.27, "mean_states_per_eV_per_atom_in_ranges_from_the_fermi_level": {"−1.5 to 0 eV": 0.31, "−0.3 to 0 eV": 0.29, "0 to 0.3 eV": 0.26, "0 to 1.5 eV": 0.28}, "shares_at_the_fermi_level_percent": {"Ga 4p": 35, "Ga 4s": 10, "Zn 3d": 2, "the rest": 53}, "states_at_the_fermi_level_per_eV_per_atom_of_its_element": {"Zn 3d": 0.008, "Ga 4s": 0.097, "Ga 4p": 0.33}}, "structure": {"cell": {"a": 6.443, "b": 13.706, "c": 5.048}, "sites": [["Zn", "4a", 0, 0, 0.25], ["Zn", "8g", 0, 0.2527, 0.25], ["Zn", "8j", 0.2617, 0.3708, 0], ["Ga", "8j", 0.1512, 0.5724, 0]], "relaxed_in": "r²SCAN", "starting_structure": "a guess, made by putting other elements into another crystal's structure, and relaxing or resizing it with learned potentials"}, "ground_state": {"method": "r²SCAN", "program": "our DFT code", "energy_above_hull_meV_per_atom": 80, "magnetic_order": "none"}, "notes_on_the_results": {"notes": ["Within 1.5 eV of the Fermi level the density of states, per eV and atom and averaged over about 0.1 eV, is highest (0.34) at −0.90 eV. Within 1.5 eV of the Fermi level it is lowest (0.25) at +0.25 eV.", "The rest of the states lies in shells that aren't named, such as most elements' outer s, or in no orbital, as between the atoms. At the Fermi level it is so large that the named shells are a poor description. Most metals' empty p shells aren't projected on, so their neighbours' counts and shares take in part of that weight.", "The remaining notes are on the crystal's structure and ground state.", "Another structure of this formula, one from Alexandria in space group I4/mmm, lies 17 meV per atom below the crystal."]}, "run_times": {"this_property": ["Our DFT code, r²SCAN single point with density of states (14 atoms, 8×8×8 k-mesh, 14×14×14 k-mesh for the density of states): 77 s on 16 vCPUs (Intel Xeon)."]}}